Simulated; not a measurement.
{"step": "AlH2(acac)* → AlH(acac)* + H*", "abbreviations": {"acac": "acetylacetonate, C5H7O2"}, "face": "RuAl(110)", "about": "Part of a network of reactions for the thermal atomic layer deposition of RuAl on itself. The slab was cut from the crystal at rev-vdW-DF2's lattice (a = 2.993 Å), and is 6.3 Å thick, with its lowest 50% of atoms held and Al and Ru outermost. In rev-vdW-DF2 its surface energy is 42% above that of the lowest face that was tried, (100), at chemical potentials midway between those of the film's equilibria with its two neighbouring solids. In rev-vdW-DF2's tests of this slab with Cl, CO and an adatom, a finer k-mesh than the energies' moved an energy of adsorption by up to 0.007 eV (0.4%), a wider cell (where the site was the same) by 0.01 eV (0.6%), and more held layers by 0.05 eV (2.7%), where the percentages are of those energies' mean size. The clean slab has no moment in rev-vdW-DF2, but r²SCAN+rVV10 has a magnetic state that is 1 meV an atom lower, which isn't used.", "method": "Plane-wave PAW DFT in our DFT code. rev-vdW-DF2 made the structures and vibrations, from starts that learned potentials proposed, and r²SCAN+rVV10, optB88-vdW and RPBE are single points on those structures. optB88-vdW is close kin to rev-vdW-DF2, so their agreement shows little, and RPBE has no dispersion, so it binds large fragments too weakly. A star marks what is adsorbed. Each fragment is alone in its cell on a clean face, where a film that grows is crowded and rough. Energies are electronic, with no zero-point energy unless they say so. The slab is Al32Ru32, with its lowest 32 atoms held, in a cell of 1.01 nm² by 25 Å, with a dipole correction. Its k-mesh is 2×2 shifted for structures and 3×3 for energies, which are extrapolated from a Gaussian smearing of 0.2 eV. Each energy had a search for lower electronic states. rev-vdW-DF2's also tested for a magnet, and the other methods have spin only where it found one. Wavenumbers are with the slab held still, so by the reduced mass the stretch of a bond to one of its atoms is too low, by up to about half where that atom is much the lighter. Reactants and products are each at their lowest found, and apart, from runs that aren't among those timed here. Free molecules and solids were relaxed in rev-vdW-DF2 too, in cells and meshes of their own, and each method has one cutoff for them and the slab. Atoms count as bonded within 1.22 times the sum of their covalent radii plus 0.1 Å, and hollows of different stacking aren't told apart.", "search": "The learned potential PET-MAD began 18 scans and 40 guesses with the bonds half made, and refined the lowest, which it also tried at 24 other places. Another learned potential climbed from 32 copies of the lowest tops. DFT tried 2 of the lowest paths, and a lower one may exist. Moves between sites and conformers are taken to be faster than the step. One calculator jumped between all these structures, which is the likely cause of any warning on its trajectory's energy.", "known_errors": ["Against 15 barriers of small molecules on Ru, Rh, Ir and NiAl, derived from measurements (three are those of functionals that match molecular beams, one of them RPBE), the mean absolute error was 0.41 eV (46% of the mean size) in rev-vdW-DF2, 0.50 (55%) in r²SCAN+rVV10, 0.35 (39%) in optB88-vdW and 0.16 (18%) in RPBE. On average rev-vdW-DF2 put the 7 from the gas 0.56 eV (77%) too low, the 5 splittings on the surface 0.29 eV (31%) too low and the 3 recombinations 0.28 eV (22%) too high. In rev-vdW-DF2, 29 differences between them of over 0.2 eV (0.87 on average) were 58% off, and 86% had the right sign. So rev-vdW-DF2 missed our pass mark (0.2 eV and 25%, with differences under 50% off and 85% right in sign). RPBE met it. Trends between faces are barely tested. No measured case had a halogen, a precursor or a large ligand, or was on Mo or a silicide.", "In all 26 whole reactions that were checked against tabulated enthalpies (of metal halides, carbonyls and RuO₄), all four methods put the way from the gaseous precursor to the film too far uphill, by a mean 1.6 to 1.9 eV a molecule (47% to 57% of the mean size). Their spread doesn't show this error, and how it's shared among the steps is unknown.", "A random 162 steps were searched again on PET-MAD alone, about three times as hard and from another seed. In rev-vdW-DF2 its top was over 0.1 eV lower (about 14% of a typical barrier) in 24, and that much higher in 11. Only 10 of the lower ones were converged saddles that lead to the products, and those were at most 0.5 eV lower.", "As a test of the program alone, VASP made r²SCAN+rVV10 single points on the same structures for 1099 steps of smaller fragments without spin. Its barriers differed from our DFT code's by a mean 0.004 eV (0.6% of their mean size), and by at most 0.03."], "outcome": "The top is a saddle that was converged on DFT's forces, with a negative curvature along its mode. DFT relaxations from its two sides gave the structures before and after it. Those could stop at 0.05 eV/Å, so either may be a shelf and no true minimum.", "top_above_the_reactants_eV": {"rev-vdW-DF2": 0.05, "r²SCAN+rVV10": 0.05, "optB88-vdW": 0.06, "RPBE": 0.1, "range": "0.05 eV, of values near zero (0.01 eV without RPBE)"}, "top_above_the_free_molecule_eV": {"rev-vdW-DF2": -3.72, "r²SCAN+rVV10": -4.19, "optB88-vdW": -3.59, "RPBE": -2.78, "range": "1.41 eV, 39% of their mean size (0.60 eV without RPBE)", "signs": "agree"}, "reaction_energy_eV": {"rev-vdW-DF2": 0.08, "r²SCAN+rVV10": 0.06, "optB88-vdW": 0.09, "RPBE": 0.18, "range": "0.12 eV, 117% of their mean size (0.03 eV without RPBE)", "signs": "agree"}, "rates": {"about": "By transition-state theory, at kT/h over the highest in free energy of the top and the two sides, with no tunnelling, diffusion or count of equivalent paths. Where two fragments meet, a constant is per site, and is to be multiplied by both coverages. The adsorbate's atoms vibrate harmonically on a rigid slab, with imaginary modes and those under 50 cm⁻¹ raised to that, which understates the entropy of what is loosely bound.", "°C": [200, 300, 400], "forward": {"rev-vdW-DF2_zero_point_change_to_the_top_eV": -0.05, "rev-vdW-DF2_prefactor_over_the_top_at_300_°C_per_s": "1.1e+13", "log10_rate_constant_per_s": {"rev-vdW-DF2": [12.1, 12.3, 12.5], "r²SCAN+rVV10": [12.4, 12.5, 12.7], "optB88-vdW": [12.0, 12.2, 12.4], "RPBE": [11.1, 11.5, 11.8], "range": [1.3, 1.0, 0.9], "range_without_RPBE": [0.4, 0.3, 0.3]}}, "backward": "In every method its free energy only falls, so it's at the theory's ceiling of kT/h, about 1e13 per s.", "from_the_gas": {"about": "Of an ideal gas that is trapped at every collision, and then either leaves or takes this step, on 15 sites a nm².", "collisions_per_site_and_s_at_10_Pa": [7100.0, 6500.0, 6000.0], "log10_chance_per_collision": {"rev-vdW-DF2": [0.0, 0.0, 0.0], "r²SCAN+rVV10": [0.0, 0.0, 0.0], "optB88-vdW": [0.0, 0.0, 0.0], "RPBE": [0.0, 0.0, 0.0], "range": [0.0, 0.0, 0.0], "range_without_RPBE": [0.0, 0.0, 0.0]}}}, "in_rev-vdW-DF2": {"apart": {"AlH2(acac)*": "Al to 2 Al and 2 Ru; H to 1 Ru (×2)", "AlH(acac)*": "Al to 2 Al and 2 Ru; H to 1 Ru", "H*": "H to 2 Ru"}, "along_the_path": {"before": {"eV_against_the_top_on_the_structures_mesh": -0.04, "parting_Al1–H16_Å": 1.98, "bonded": "Al to 2 Al and 2 Ru; H to 1 Ru (×2)"}, "top": {"eV_against_the_top_on_the_structures_mesh": 0.0, "parting_Al1–H16_Å": 2.46, "bonded": "Al to 2 Al and 2 Ru; H to 1 Ru (×2)"}, "after": {"eV_against_the_top_on_the_structures_mesh": -0.08, "parting_Al1–H16_Å": 3.04, "bonded": "Al to 2 Al and 2 Ru; H to 2 Ru; H to 1 Ru"}}, "at_the_top": {"bonds_to_the_slab_Å": {"Al1–Ru(s)": [2.47, 2.48], "Al1–Al(s)": [2.92, 2.92], "H16–Ru(s)": [1.67], "H17–Ru(s)": [1.69]}, "own_bonds_Å": {"C2–C6": 1.5, "Al1–O7": 1.84, "C6–O7": 1.29, "C6–C8": 1.4, "C8–C10": 1.4, "C10–C11": 1.5, "Al1–O15": 1.84, "C10–O15": 1.29, "Al1–H17": 1.9}, "bader_charge_e": 0.62, "bader_charges_e": {"Al1": 2.19, "C2": 0.02, "C6": 0.74, "O7": -1.3, "C8": -0.05, "C10": 0.74, "C11": 0.02, "O15": -1.3}, "work_function_eV": {"clean": 4.91, "with_it": 3.58}, "d_band_centre_of_the_bonded_atoms_when_clean_eV": -0.83, "largest_move_of_a_slab_atom_Å": 0.16, "wavenumbers_cm-1": "399i 21 26 44 96 99 114 126 159 163 174 241 256 274 334 368 387 410 530 539 606 642 690 781 794 934 937 1002 1007 1014 1018 1171 1283 1343 1347 1366 1413 1414 1427 1431 1522 1527 1672 1713 2934 2935 2999 3000 3053 3053 3120", "structure_Å": "Al1 0.00 0.00 1.99; C2 -1.12 2.82 4.71; H3 -1.24 3.58 3.91; H4 -0.63 3.28 5.57; H5 -2.13 2.48 4.97; C6 -0.34 1.68 4.14; O7 -0.94 1.00 3.22; C8 0.96 1.39 4.59; H9 1.40 2.01 5.36; C10 1.69 0.27 4.14; C11 3.04 -0.05 4.69; H12 3.79 0.08 3.89; H13 3.32 0.58 5.55; H14 3.08 -1.11 4.98; O15 1.26 -0.53 3.22; H16 1.40 1.95 1.45; H17 -1.09 -1.54 1.79; Al(s) -1.76 1.15 -0.04; Al(s) 1.67 -1.27 -0.04; Ru(s) -0.93 -1.32 0.12; Ru(s) 0.87 1.24 0.04"}}, "notes": ["No barrier was sought between the gas and its adsorbed state.", "In rev-vdW-DF2, optB88-vdW, RPBE the top lies below the reactants or the products, so the barrier is only the rise to the higher of those."], "run_times": ["a search for a fragment's poses with the learned potential PET-MAD (81 atoms): 667 s on 16 vCPUs (AMD EPYC).", "a search for a step's saddles with the learned potential PET-MAD (81 atoms): 687 s on 16 vCPUs (AMD EPYC).", "rev-vdW-DF2 search for a saddle and its ends in our DFT code, with the learned potential PET-MAD choosing the steps, 2 runs (81 atoms): 214 to 545 s each on 16 vCPUs (Intel Xeon).", "rev-vdW-DF2 relaxation of a slab in our DFT code (64 atoms): 22 s on 16 vCPUs (AMD EPYC).", "rev-vdW-DF2 single point on a slab in our DFT code, with a search for lower electronic states, 3 runs (64 to 81 atoms): 15 to 723 s each on 16 vCPUs (AMD EPYC, Intel Xeon).", "r²SCAN+rVV10 single point on a slab in our DFT code, with a search for lower electronic states, 2 runs (64 to 81 atoms): 170 to 202 s each on 16 vCPUs (AMD EPYC, Intel Xeon).", "optB88-vdW single point on a slab in our DFT code, with a search for lower electronic states, 2 runs (64 to 81 atoms): 29 to 39 s each on 16 vCPUs (AMD EPYC).", "RPBE single point on a slab in our DFT code, with a search for lower electronic states, 2 runs (64 to 81 atoms): 24 to 42 s each on 16 vCPUs (AMD EPYC, Intel Xeon).", "searches for saddles and their ends with a learned potential, and not DFT (81 atoms): 28 s on one shared H100.", "rev-vdW-DF2 force constants of an adsorbate by finite differences in our DFT code, 3 runs (81 atoms): 467 to 729 s each on 16 vCPUs (AMD EPYC, Intel Xeon)."]}